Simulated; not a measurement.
{"formula": "CaY2Ir2", "space_group": "P4/mbm", "property": "Bader charges", "method": {"name": "r²SCAN, with Bader's analysis of the density", "program": "our DFT code", "known_error": "In our tests on over 100 crystals, our DFT code's and VASP's mean charges of an element differed by 0.01 e in the median, and by about 0.3 e at most, in perchlorates, where our DFT code's match a calculation with all the electrons."}, "notes": ["A Bader charge is not an oxidation state: in a salt it's usually smaller, and in an alloy it also counts how the atoms share the space.", "Our own script averages the atoms' charges, and gives any maximum of the density on a bond between two like atoms of a non-metal or metalloid to those atoms.", "Electrons between the atoms, as in an electride, count as an atom's unless the density has a maximum there.", "The values leave out spin–orbit coupling."], "structure": {"cell": {"a": 7.85, "c": 3.693}, "sites": [["Ca", "2a", 0, 0, 0], ["Y", "4h", 0.152, 0.652, 0.5], ["Ir", "4g", 0.3586, 0.8586, 0]], "relaxed_in": "r²SCAN", "starting_structure": "a calculated one from the Alexandria database"}, "values": {"mean_charges_e": {"Ca": 1.18, "Y": 1.61, "Ir": -2.19}, "mean_basin_volumes_Å3": {"Ca": 15.4, "Y": 15.9, "Ir": 33.3}}, "ground_state": {"method": "r²SCAN", "program": "our DFT code", "energy_above_hull_meV_per_atom": 80, "magnetic_order": "none"}, "run_times": {"this_property": ["Our DFT code, r²SCAN single point with Bader charges (10 atoms, 400 k-points): 24 s on 4 vCPUs (AMD EPYC)."]}}